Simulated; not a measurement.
{"formula": "CuSeO3", "space_group": "P2_1/m", "property": "band gap and magnetic moments under pressure", "method": {"name": "r²SCAN+rVV10, from cells of slightly less and more volume with the shape and atoms relaxed, at 0 K", "program": "dft", "known_error": "In our tests of r²SCAN on nine mostly stiff crystals without moments, the gap's dE/d ln V was on average 1.0 eV from the measured one and its dE/dP 7 meV per GPa, though a soft crystal's error per GPa can be many times that, and those tests say nothing of a magnet's slopes."}, "notes": ["Its molecules, chains or layers are only weakly bound to one another, so the modulus, and any slope per GPa, is rough.", "The remaining notes are on the crystal's structure and ground state.", "r²SCAN binds monovalent Cu in oxides too weakly against divalent Cu and the metal, by about 0.1 eV for each Cu atom in our test against measurement. So it makes Cu₂O unstable against CuO and Cu, though the real one is stable.", "Without a U, the gap in r²SCAN+rVV10 of a compound with moments on an open d shell can be several times too narrow.", "r²SCAN+rVV10 can choose the wrong magnetic order, or give one to a crystal that really has none."], "caution": "Some of these results are doubtful; see the notes after them.", "values": {"gap_slope_with_pressure_meV_per_GPa": 9.6, "gap_slope_with_log_volume_eV": -0.26, "least_direct_gap_slope_with_log_volume_eV": -0.27, "log_moment_slope_with_log_volume": 0.08, "hydrostatic_bulk_modulus_GPa": 27.2}, "structure": {"cell": {"a": 3.61, "b": 6.037, "c": 6.419, "beta": 101.24}, "sites": [["Cu", "2a", 0, 0, 0], ["Se", "2e", 0.4074, 0.25, 0.6776], ["O", "2e", 0.3125, 0.25, 0.9426], ["O", "4f", 0.2999, 0.5274, 0.2816]], "relaxed_in": "r²SCAN+rVV10", "starting_structure": "a calculated one from the Alexandria database"}, "ground_state": {"method": "r²SCAN+rVV10", "program": "dft", "energy_above_hull_meV_per_atom": 34, "band_gap_eV": 1.21, "magnetic_order": "antiferromagnetic"}, "notes_on_the_results": {"notes": ["With 2% less and more volume (steps of 0.02 in ln V), and the shape and atoms relaxed, in the same magnetic order, the pressure changes by +0.58 and −0.51 GPa, which is a bulk modulus of 27.2 GPa. Each 1% of volume changes a by 0.39%, b by 0.50% and c by 0.05%, and the angles too.", "The r²SCAN+rVV10 gap changes by +7 meV when squeezed and by −4 meV when stretched, so dE/d ln V is −0.26 eV and dE/dP is 9.6 meV per GPa.", "The least direct gap changes by +7 meV when squeezed and by −4 meV when stretched, so its dE/d ln V is −0.27 eV and its dE/dP is 10.0 meV per GPa.", "The integral of the spin density's size, which is 0.22 μB per atom, changes by −0.17% when squeezed and by +0.14% when stretched, so d ln m/d ln V is 0.08.", "A slope of under 1 eV in the volume is within the method's error, so even its sign is unsure.", "The remaining notes are on the crystal's structure and ground state.", "The crystal lies 34 meV per atom above another structure of this formula, one from the Materials Project in space group Pbca."]}, "run_times": {"this_property": ["r²SCAN+rVV10 relaxation in a fixed cell, 9 runs (20 atoms, 150 k-points, spin-polarised): from 20 s (2 steps) to 37 s (5 steps) on 16 vCPUs (Intel Xeon), summing to 4.5 min.", "r²SCAN+rVV10 single point with band energies, 3 runs (20 atoms, 150 k-points, spin-polarised): from 16 s (bands at 27 k-points) to 25 s (bands at 43 k-points) on 16 vCPUs, summing to 59 s.", "Together these used 88 vCPU-minutes."]}}